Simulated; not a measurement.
{"formula": "Ta3B2", "space_group": "P4/mbm", "property": "dilute substitutional solute", "of": {"solute": "Y", "on_the_site_of": "Ta"}, "method": {"name": "r²SCAN supercell, relaxed in a fixed cell and corrected for its strain", "program": "dft", "known_error": "In pure non-magnetic metals, plain r²SCAN missed 22 measured heats of solution by 0.13 eV on average and up to 0.5, 32 changes of volume by 0.6 Å³ and up to 3.8, with transition metals' the worst, and 18 bindings with a vacancy by 0.07 eV and up to 0.2, and all three heats at saturation were 0.3 to 0.7 eV too high; no compound was checked."}, "notes": ["One atom of Y took the place of one of Ta in a supercell of 60 atoms that repeats every 9.3 Å, and the atoms were relaxed in the fixed cell. Each of two unlike sites was calculated.", "An element's sites are numbered in the order in which the structure lists them.", "The values leave out spin–orbit coupling."], "values": {"replaces": "Ta", "site": ["Ta", "4h", 0.177, 0.677, 0.5], "heat_of_solution_from_its_element_eV": 2.74, "chemical_potential_of_the_replaced_atom_for_that_heat_from_its_element_eV": -0.17, "heat_of_solution_at_saturation_eV": 2.74, "change_of_volume_Å3_per_solute_atom": 7.1}, "structure": {"cell": {"a": 6.183, "c": 3.286}, "sites": [["Ta", "2a", 0, 0, 0], ["Ta", "4h", 0.177, 0.677, 0.5], ["B", "4g", 0.3915, 0.8915, 0]], "relaxed_in": "r²SCAN", "starting_structure": "a calculated one from the Materials Project"}, "ground_state": {"method": "r²SCAN", "program": "dft", "energy_above_hull_meV_per_atom": 0, "magnetic_order": "none"}, "notes_on_the_results": {"notes": ["Its heat of solution on Ta2 is 2.74 eV, counted from hcp Y (space group P6_3/mmc, ferromagnetic in r²SCAN, unlike the real metal; the moments lower that metal by about 40 meV per Y atom). That is for the growth of the host that favours the solute most, with a chemical potential, counted from the element at 0 K, of −0.17 eV for Ta, in equilibrium with solid TaB from the Materials Project. The heat would be 3.33 eV on Ta1. None of the compounds of Y that were calculated would form first in that growth, so the heat at saturation is the same. The higher the heat at saturation, the less dissolves there. The other elements' sites weren't calculated, and may be cheaper.", "With the Y on Ta2, relaxing moves the nearest atoms: 6 B by 0.08 Å outwards on average; 4 Ta by 0.03 Å outwards. The Y ends 0.03 Å off the site, and as nearest neighbours has 6 B at 2.54 to 2.56 Å and 4 Ta at 2.83 Å. By the cell's stress and the host's bulk modulus, each atom of Y would swell the crystal by 7.1 Å³, or 56% of a mean atom's volume. For the fixed cell's strain, 0.04 eV has been taken off its energy there. This state has no moments, and no run started with one on the solute.", "On Ta1 the Y would change the volume by +6.3 Å³, and has 4 B at 2.59 Å and 8 Ta at 2.86 Å.", "No site between the atoms was calculated. Each cell was relaxed again after the Y had been pushed 0.3 Å off its place, so that no symmetry could hold it. That gained no more than 0.02 eV. A lower form may still have been missed. Zero-point motion and the entropy of vibrations are left out."]}, "run_times": {"this_property": ["Choice of a supercell: 2 s on 16 vCPUs (Intel Xeon).", "r²SCAN single point, 7 runs: from 31 s (10 atoms, 1,080 k-points) to 3.0 min (60 atoms, 180 k-points) on 16 vCPUs (AMD EPYC), summing to 10 min.", "r²SCAN relaxation in a fixed cell, 6 runs (60 atoms, 24 k-points): from 34 s (4 steps) to 75 s (6 steps) on 16 vCPUs (AMD EPYC), summing to 5.7 min.", "Together these used 4.3 vCPU-hours.", "Its runs, timed or not, include those on the perfect crystal, but not any shared ones behind its elements' energies and its competing phases."]}}